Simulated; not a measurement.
{"material": "amorphous Si₇₄H₂₀N₆ at 2.265 g/cm³", "nominal_atomic_percent": {"H": 20.0, "N": 6.0, "Si": 74.0}, "how_its_cells_were_made": "Learned potentials (NEPs) cooled 6 melts of about 115 atoms (starting temperature 2100 to 2300 K) at 19 to 300 K/ps, at the stated density. Of several coolings of each, the amorphous one of lowest energy was annealed by the learned potential PET-MAD. The amorphous ones were 5 from NEP89 and 1 from the NEP fitted to PBEsol. VASP, in r²SCAN+rVV10 without spin, then relaxed each glass's atoms at 0 K. Springs hindered gas molecules from forming while it was hot. The density is an input. So fast a quench leaves far more dangling bonds than a real film has, and the composition may really crystallise or unmix.", "cell": "Number 6 of 6. One cell's values scatter about the glass's.", "atoms_in_the_cell": {"H": 23, "N": 7, "Si": 85}, "structure": {"method": "A learned potential's quench, last relaxed in r²SCAN+rVV10 by our DFT code.", "cubic_cell_side_angstrom": 12.252, "positions_angstrom": {"H": [[2.87, 2.2, 9.42], [7.61, 8.54, 8.13], [9.8, 5.94, 7.18], [1.44, 7.18, 6.17], [7.7, 7.92, 5.77], [11.03, 6.29, 8.96], [3.25, 6.84, 4.7], [2.14, 7.93, 8.18], [9.4, 8.1, 9.38], [2.71, 9.94, 9.33], [11.61, 8.16, 7.41], [4.08, 9.61, 7.13], [6.34, 9.21, 4.92], [6.85, 4.99, 4.35], [5.17, 7.38, 7.39], [4.6, 8.75, 9.14], [5.05, 11.13, 8.17], [12.11, 0.73, 1.29], [5.34, 6.79, 0.79], [8.91, 4.24, 6.0], [10.26, 10.61, 9.25], [0.02, 6.24, 7.03], [2.22, 5.72, 7.17]], "N": [[3.51, 9.87, 6.34], [10.63, 2.66, 4.99], [5.47, 9.12, 4.39], [5.24, 11.75, 5.22], [3.03, 10.56, 3.77], [9.51, 0.78, 8.75], [6.98, 2.5, 9.81]], "Si": [[11.79, 11.76, 4.34], [0.74, 2.8, 2.92], [3.1, 11.3, 2.19], [10.77, 8.36, 4.27], [6.47, 6.73, 10.5], [7.71, 11.51, 10.79], [3.26, 5.09, 1.78], [2.45, 5.23, 10.26], [2.21, 0.6, 6.82], [9.27, 1.25, 2.15], [4.84, 12.11, 9.28], [5.76, 1.19, 2.08], [7.51, 7.8, 2.22], [8.32, 8.77, 6.84], [1.55, 7.12, 11.34], [10.81, 11.22, 6.44], [1.39, 10.23, 4.32], [7.73, 5.95, 8.59], [4.8, 5.04, 10.4], [2.13, 10.4, 0.27], [7.15, 2.2, 5.03], [8.03, 12.1, 8.55], [4.73, 4.3, 8.12], [8.18, 11.54, 3.05], [7.26, 10.02, 1.59], [8.16, 3.72, 9.33], [5.55, 2.53, 6.74], [1.59, 9.26, 8.6], [11.14, 5.3, 6.9], [10.32, 10.42, 0.96], [9.57, 2.36, 8.08], [9.92, 6.04, 11.76], [9.8, 3.86, 11.03], [11.2, 4.31, 4.75], [8.38, 11.08, 6.48], [1.31, 2.83, 6.79], [4.91, 4.13, 0.3], [2.44, 4.51, 8.0], [9.75, 4.66, 2.91], [6.94, 12.13, 4.95], [10.21, 10.41, 3.29], [10.63, 8.87, 6.54], [4.35, 10.3, 4.89], [0.11, 8.65, 10.28], [10.53, 7.32, 9.92], [5.51, 7.63, 3.49], [3.85, 4.25, 3.91], [5.29, 11.27, 1.25], [1.78, 6.59, 4.86], [6.39, 1.42, 8.56], [8.51, 2.75, 0.34], [11.18, 5.85, 1.43], [0.72, 8.13, 3.47], [4.16, 7.27, 1.59], [11.66, 3.32, 8.05], [0.43, 7.58, 1.19], [7.08, 1.53, 11.26], [7.77, 6.56, 0.25], [2.74, 0.73, 9.1], [2.66, 1.7, 12.22], [4.16, 1.99, 3.56], [7.07, 4.45, 1.15], [12.24, 9.57, 0.14], [4.97, 1.87, 0.02], [0.94, 4.5, 1.36], [7.42, 2.77, 2.73], [10.83, 11.91, 8.75], [11.82, 0.64, 10.64], [1.74, 12.2, 11.05], [2.4, 1.3, 2.25], [1.46, 3.59, 11.55], [1.53, 4.14, 4.78], [8.55, 9.65, 11.91], [5.83, 6.06, 7.13], [5.51, 10.91, 11.14], [9.37, 6.87, 3.25], [5.14, 8.68, 10.53], [9.16, 2.76, 5.9], [11.09, 1.67, 3.65], [3.33, 8.46, 11.99], [5.59, 5.66, 4.81], [11.85, 2.97, 10.34], [1.88, 10.44, 6.59], [4.23, 0.92, 5.63], [10.85, 0.36, 0.53]]}}, "density": {"method": "It's an input.", "g_per_cm3": 2.27}, "pressure": {"method": "The static pressure at that density, in r²SCAN+rVV10 by our DFT code.", "known_error": "It was within 1.5 GPa of VASP's in 19 films. It depends on the quench, and isn't a prediction of a deposited film's stress.", "gpa": 2.7}, "thermal_conductivity": {"method": "Calculated by the harmonic theory of Allen and Feldman, in r²SCAN+rVV10 without spin, by our plane-wave PAW DFT code. That relaxed the cell's atoms again at its volume, to 0.003 eV/Å, and found its force constants by perturbation theory, at 500 eV and the k-point (¼, ¼, ¼). They were interpolated to 4×4×4 wavevectors. The long-ranged forces of the Born charges are left out in this cell, where the filled and empty levels at that k-point, which may be a defect's, lie within 0.5 eV, and the levels there are smeared by 0.05 eV. A mode's diffusivity sums its couplings to the others by the heat flux, and we gave that sum's delta function a Gaussian's standard deviation of 1.2 meV, which is four spacings of the lower half of the modes. The modes have Bose–Einstein statistics, and the structure is frozen at every temperature. Anharmonicity, the long free paths of sound waves, any electrons' heat and a film's interfaces are left out.", "known_error": "It failed its check, and can read far too low. For 17 films of silicon nitride, silicon and carbon at room temperature, it gave a median 0.7 of the measured value, and 0.4 to 1.0 for eight in ten. It told them apart no better than one constant does. Hydrogenated silicon came out at a third of the measured value, and a bulk diamond-like carbon at under a tenth. Three carbon films read 0.8 to 1.5 at room temperature, and 0.4 to 0.9 at 100 K.", "at_300_k_w_per_m_k": 0.63, "along_x_y_and_z_at_300_k_w_per_m_k": [0.618, 0.572, 0.7], "by_temperature_w_per_m_k": {"100 K": 0.378, "150 K": 0.493, "200 K": 0.562, "250 K": 0.604, "300 K": 0.63, "400 K": 0.66, "500 K": 0.675, "600 K": 0.684}}, "run_times": ["r²SCAN+rVV10 relaxation, perturbation theory and Allen–Feldman sums in our DFT code (115 atoms): 1,529 s on 16 vCPUs (AMD EPYC)."]}